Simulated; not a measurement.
{"title": "The resistivity that dilute Ag adds to Ru", "method": "Plane-wave PAW DFT in our DFT code, at 570 eV with a Fermi–Dirac smearing of 0.1 eV. In a small cell of 72 sites, r²SCAN relaxed each defect from one or more shaken starts with no symmetry, and the lowest end was searched for lower electronic and magnetic states in each functional but LAK, which is run without spin, and only where r²SCAN finds no moment. A moment that gains under 0.01 eV is dropped. That form, and up to two within 0.2 eV of it, were then relaxed with their symmetry held in a large cell of 216 sites at the crystal's own lattice, which chose between them. The resistivity is that of a lone defect in the infinite metal, to all orders in the large cell's self-consistent potential (on 4×4×4 k-points), and is averaged over its equivalent sites and orientations. One at.% is one defect for each 100 of the crystal's atoms. PBEsol, RPBE and LAK take the same structure, scaled to their own volume of the crystal. It's the cold, dilute limit, with no phonons, clusters or Kondo effect, and with no spin–orbit coupling unless that is named.", "our tests": "In our r²SCAN tests on about ten symmetric defects in six good metals, a denser mesh or a smearing of 0.04 eV changed the resistivity by at most 2%, and a cell of half the size by at most 4% (or 5% for one very weak scatterer). On 28 impurities' places, about twice as many fresh starts of the same kinds found nothing lower by more than about 0.01 eV, but other kinds of start often did. The functionals' spread is no bound on the error. Where H, B, C, N, O, F, P, S, Cl or Ar stands for a host atom, it was also searched from farther off that site. That found a lower form or pair at about one site in five, as their records say. Other guests had that search only in a few roomy hosts. About 600 of the searched sites also had a wider search in VASP, which led to a still lower form or pair at about 4% of them, so some of the rest probably have one too.", "lab check": "This method passed its lab check on elemental metals. The main method differed from the measured residual resistivities of 67 solutes and vacancies, in 12 elemental metals, by 30% on average, where our limit for passing is 35%. The 6 vacancies were off by a factor of 1.6 on average (5 too high), and the 12 solutes in cobalt by a factor of 1.6 on average (11 too low). The worst was a magnetic solute, too low by a factor of 4.9 in r²SCAN, but within a quarter in three other functionals. The main method differed from 6 less certain values, among them Ru's only two, by a factor of 2.3 on average. We found no measurement for Rh, Ir or a compound.", "host": {"formula": "Ru", "structure": "hcp", "space group": "P6_3/mmc (194)", "a, b and c in r²SCAN, Å": [2.705, 2.705, 4.264]}, "defects": [{"defect": "Ag on the Ru site", "the added resistivity in the dilute limit, in µΩ·cm per at.%, as a mean over directions": {"r²SCAN": 4.64, "PBEsol": 4.59, "RPBE": 4.72, "LAK": 4.85}, "the methods' range, as % of their mean": 6, "that resistivity along each axis, in r²SCAN": {"a": 5.05, "c": 3.83}, "that resistivity from the small cell, in r²SCAN": {"relaxed": 4.59, "with the host's atoms left on their sites": 4.05}, "the relaxed defect, in r²SCAN": {"nearest atoms' distances from it, Å (and those of their sites in the perfect crystal)": ["6 Ru at 2.70 (2.64)", "6 Ru at 2.75 (2.70)"], "largest move of a host atom, Å": 0.06, "swelling of the crystal at a fixed number of sites, Å³, from the stress": 3.2, "Bader charge, e": -0.12}, "search": {"starts": 1}}], "series": ["The resistivity of Ag in place of an atom in conductors for wiring", "The resistivity of foreign atoms on the Ru site of Ru"], "structures, in r²SCAN": {"crystal": {"primitive vectors, Å": [[2.7045, 0.0, 0.0], [-1.3523, 2.3422, 0.0], [0.0, 0.0, 4.2635]], "atoms, Å": ["Ru 0 1.5615 1.0659", "Ru 1.3523 0.7807 3.1976"], "supercell, in primitive vectors": [[3, -3, 0], [-3, -6, 0], [0, 0, -4]]}, "Ag on the Ru site": {"place in the crystal, Å": [0.0, 1.561, 1.066], "nearest atoms, from there": ["Ag 0 0 0", "Ru 0 1.582 -2.188", "Ru 0 1.582 2.188", "Ru 1.37 -0.791 -2.188", "Ru 1.37 -0.791 2.188", "Ru -1.37 -0.791 -2.188", "Ru -1.37 -0.791 2.188", "Ru 2.746 -0.003 0", "Ru 1.37 2.379 0", "Ru -1.37 2.379 0", "Ru 1.375 -2.376 0", "Ru -1.375 -2.376 0", "Ru -2.746 -0.003 0", "Ru 2.701 1.559 -2.13", "Ru 2.701 1.559 2.13", "Ru 0 -3.119 -2.13", "Ru 0 -3.119 2.13", "Ru -2.701 1.559 -2.13", "Ru -2.701 1.559 2.13", "Ru 0 0 4.268", "Ru 0 0 -4.268"]}}, "run_times": ["r²SCAN relaxation of the perfect crystal in our DFT code (2 atoms): 9 s on 8 vCPUs (AMD EPYC).", "r²SCAN relaxations from several starts, without symmetry, in our DFT code (72 atoms): 556 s on 16 vCPUs (AMD EPYC).", "r²SCAN search for lower electronic states in our DFT code (72 atoms): 615 s on 16 vCPUs (AMD EPYC).", "PBEsol stresses of the perfect crystal, for its volume, in our DFT code (2 atoms): 14 s on 8 vCPUs (AMD EPYC).", "PBEsol search for lower electronic states in our DFT code (72 atoms): 194 s on 16 vCPUs (AMD EPYC).", "RPBE stresses of the perfect crystal, for its volume, in our DFT code (2 atoms): 15 s on 8 vCPUs (AMD EPYC).", "RPBE search for lower electronic states in our DFT code (72 atoms): 522 s on 16 vCPUs (AMD EPYC).", "r²SCAN relaxation in our DFT code (216 atoms): 253 s on 16 vCPUs (AMD EPYC).", "r²SCAN residual resistivity in our DFT code, 3 runs (72 to 216 atoms): 115 to 774 s each on 16 vCPUs (AMD EPYC, Intel Xeon).", "PBEsol residual resistivity in our DFT code (216 atoms): 455 s on 16 vCPUs (AMD EPYC).", "RPBE residual resistivity in our DFT code (216 atoms): 499 s on 16 vCPUs (AMD EPYC).", "LAK stresses of the perfect crystal, for its volume, in our DFT code (2 atoms): 19 s on 8 vCPUs (AMD EPYC).", "LAK residual resistivity in our DFT code, in which at least one calculation stopped for want of memory: 234 s on 16 vCPUs (AMD EPYC).", "LAK residual resistivity in our DFT code (216 atoms): 319 s on 32 vCPUs (AMD EPYC).", "r²SCAN single point on the perfect supercell in our DFT code, 2 runs (72 to 216 atoms): 18 to 61 s each on 16 vCPUs (AMD EPYC).", "PBEsol single point on the perfect supercell in our DFT code (216 atoms): 57 s on 16 vCPUs (AMD EPYC).", "RPBE single point on the perfect supercell in our DFT code (216 atoms): 56 s on 16 vCPUs (AMD EPYC).", "r²SCAN stresses of the perfect crystal, for its volume, in our DFT code (2 atoms): 17 s on 8 vCPUs (AMD EPYC)."]}